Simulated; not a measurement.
{"subject": "Diffusion of one In adatom at a B step (with a triangular microfacet) of Au(111)", "series": ["Adatoms at a B step (with a triangular microfacet) of Au(111), in which the adatom changes", "In adatoms at a B step (with a triangular microfacet) of metals' close-packed faces, in which the substrate's metal changes"], "substrate": "The cell has Au₉₆ and one adatom, in 11.60 × 13.60 Å at 90°, and is 25.6 Å high. It was cut from the fcc crystal (a = 4.101 Å in r²SCAN+rVV10), with close-packed rows along x, and its lowest 48 atoms are held. The slab is the vicinal (3 3 2) face, whose straight steps have no kinks and lie only five or six rows apart. The clean slab was relaxed in each semilocal method, also from one random shake, which found nothing lower by over 0.02 eV. No other reconstruction was tried, whatever the real face does.", "method": {"r²SCAN+rVV10": "Plane-wave PAW in the DFT code, with a cutoff of 450 eV (the middle of a smooth one), 3 × 3 k-points centred on Γ, Gaussian smearing of 0.15 eV extrapolated to zero, and a dipole correction. Sites and saddles were run without spin, unless a test of each found a lower magnetic state. Each site and saddle is converged to 0.03 eV/Å on DFT's own forces, and each saddle's DFT curvature along its path is negative or nearly zero, unless a doubt says otherwise. Forces had an SCF tolerance of 1e-6 eV an atom, which is looser than the default. Each energy had the default, and the program's search for lower electronic states.", "PBEsol": "Converged in the same way at its own lattice constant (-0.4%), with a cutoff of 420 eV. Its points began at r²SCAN+rVV10's, and it had no search of its own for other sites or paths.", "RPBE": "Converged in the same way at its own lattice constant (+2.4%), with a cutoff of 420 eV. Its points began at r²SCAN+rVV10's, and it had no search of its own for other sites or paths.", "search": "The learned potential PET-MAD-S v1.6.0, corrected to this case's 51 r²SCAN+rVV10 points, proposed the structures. From 19 unlike places it found 9 sites and traced 6 paths between sites, and 3 exchanges with one surface atom, of which DFT followed the lowest if it came within about 0.6 eV of the hops. Every energy here is DFT's, but which sites a saddle joins, and the stability of each point in other directions, rest on that corrected potential.", "left_out": "The energies have no zero-point or thermal part, and no spin–orbit coupling. The cell is neutral, and the surface has no defects but those named."}, "known_errors": ["Against 5 measured barriers along steps, r²SCAN+rVV10's median error is 35% (0.27 eV), and against 10 measured Ehrlich–Schwoebel barriers it is 0.15 eV (120% of their mean size), with 0.68 eV the worst. PBEsol's are 39% and 136%, and RPBE's 30% and 98%. Always guessing the median measured value would err by 18% and 0.05 eV (44%), so both miss our marks. It was noticed afterwards that one measured descent probably counts from a trap at the step's brink. Counted so, r²SCAN+rVV10's median error falls to 0.10 eV (85%), which still misses. Real steps have kinks, at which descent can be easier. On flat faces, mostly of metals, r²SCAN+rVV10's barriers have a median error of 26% against 87 measurements, which misses our mark of 20%.", "Against 26 measured adsorption energies of metal atoms, nearly all on metals, r²SCAN+rVV10's median error is 26% (0.53 eV; always guessing the measured median gives 15%), and it binds too strongly in 21. That misses our mark of 10%.", "A harder search from other starts, begun on another potential, was made for 7 random cases of this sort (1 slower one had not ended, and may do worse). It changed none of 27 barriers by over 0.03 eV, and 1 more had a value in only one of the searches. Rearranged structures are only met by chance, and it met one over 0.1 eV below the usual search's lowest in none of those cases.", "In 4 random cases at steps, one more layer with a finer k-mesh and more vacuum changed barriers by a mean of 0.02 eV (4% of their mean size) and at most 0.05 eV, and adsorption energies by a mean of 0.01 eV (1% or less of their mean size) and at most 0.01 eV. It changed one case's Ehrlich–Schwoebel barriers by more, from +0.09 to -0.06 eV by a hop, and from -0.07 to -0.16 by exchange. Wider terraces weren't tried. "], "meanings": "An adsorption energy is from the clean slab and the free atom, and is negative where the atom binds. The terrace's hop runs along the step, between the first and second rows behind the edge's own. A barrier for descending counts from the lowest site at the brink, or from the terrace's if the brink has none. An Ehrlich–Schwoebel barrier is the descent's saddle less that of the terrace's hop. In an exchange the adatom takes the place of an atom of the edge, and pushes it out to the step's foot. Exchange on the terrace and along the foot isn't covered, though on some (100) faces it is the terrace's easier move.", "energies_eV": {"barrier for hopping on the terrace": {"r²SCAN+rVV10": 0.073, "PBEsol": 0.083, "RPBE": 0.05}, "barrier for hopping along the step's foot": {"r²SCAN+rVV10": 0.183, "PBEsol": 0.228, "RPBE": 0.081}, "barrier for descending by a hop": {"r²SCAN+rVV10": 0.192, "PBEsol": 0.193, "RPBE": 0.131}, "barrier for descending by exchange": {"r²SCAN+rVV10": 0.181, "PBEsol": 0.213, "RPBE": 0.222}, "adsorption energy at the step's foot": {"r²SCAN+rVV10": -3.635, "PBEsol": -3.674, "RPBE": -2.607}}, "agreement_between_methods": ["The barrier for hopping along the step's foot spans 0.147 eV among these 3 methods, or 90% of their mean size.", "The adsorption energy at the step's foot spans 1.067 eV among these 3 methods, or 32% of their mean size.", "Of descent by a hop and descent by exchange, descent by a hop is lower in RPBE, while the two lie within 0.02 eV in r²SCAN+rVV10 and PBEsol.", "They agree on the sign of each energy that more than one of them gives."], "rates_per_second": {"about": "At 25, 100, 250 and 400 °C, for crossing one copy of that saddle from the site that its barrier counts from, by transition-state theory with no tunnelling or recrossing. Every method takes r²SCAN+rVV10's prefactors, which treat the adatom alone, on a held slab, as a quantum harmonic oscillator. The prefactors haven't been checked against measurements, and an error of 0.1 eV in a barrier changes a rate 49-fold at 25 °C and 5.6-fold at 400 °C.", "hopping on the terrace": {"prefactor": "1.1e12, 1.1e12, 1.1e12, 1.1e12 (from vibrations of 1.3, 1.5 and 3.2 THz at the site, and 1.8 and 3.2 THz across the saddle)", "note": "The barrier is under 3 kT from 25 °C in r²SCAN+rVV10 and RPBE, and from 100 °C in PBEsol. The motion is then no longer by separate hops, and the rate is only a scale.", "r²SCAN+rVV10": "6.6e10, 1.2e11, 2.2e11, 3.2e11", "PBEsol": "4.5e10, 8.6e10, 1.8e11, 2.7e11", "RPBE": "1.6e11, 2.4e11, 3.7e11, 4.8e11", "fastest_over_slowest": "3.6, 2.8, 2.1, 1.8"}, "hopping along the step's foot": {"prefactor": "1.5e12, 1.5e12, 1.5e12, 1.5e12 (from vibrations of 1.7, 2.8 and 3.0 THz at the site, and 2.6 and 3.6 THz across the saddle)", "note": "The barrier is under 3 kT from 100 °C in RPBE. The motion is then no longer by separate hops, and the rate is only a scale.", "r²SCAN+rVV10": "1.2e9, 5.0e9, 2.5e10, 6.3e10", "PBEsol": "2.1e8, 1.2e9, 9.4e9, 2.9e10", "RPBE": "6.3e10, 1.2e11, 2.4e11, 3.7e11", "fastest_over_slowest": "3.1e2, 97, 26, 13"}, "descending by a hop": {"prefactor": "8.2e11, 8.3e11, 8.3e11, 8.3e11 (from vibrations of 1.3, 1.6 and 3.2 THz at the site, and 2.3 and 3.4 THz across the saddle)", "note": "The barrier is under 3 kT from 250 °C in RPBE. The motion is then no longer by separate hops, and the rate is only a scale.", "r²SCAN+rVV10": "4.7e8, 2.1e9, 1.2e10, 3.0e10", "PBEsol": "4.5e8, 2.0e9, 1.1e10, 3.0e10", "RPBE": "5.0e9, 1.4e10, 4.5e10, 8.6e10", "fastest_over_slowest": "11, 6.9, 4, 2.9"}, "descending by exchange": {"prefactor": "1.1e12, 1.1e12, 1.1e12, 1.1e12 (assumed to be that for hopping on the terrace, so these rates may be tenfold off or more)", "r²SCAN+rVV10": "9.9e8, 4.1e9, 2.0e10, 5.0e10", "PBEsol": "2.8e8, 1.5e9, 1.0e10, 2.9e10", "RPBE": "2.0e8, 1.1e9, 8.2e9, 2.5e10", "fastest_over_slowest": "4.9, 3.6, 2.5, 2"}}, "sites_and_saddles_in_r²SCAN+rVV10": {"terrace site": {"nearest_neighbours_A": "2 Au at 2.81, 1 Au at 2.83", "distance_beyond_the_edge's_row_A": -3.13, "height_over_the_edge's_row_A": 2.45, "most_displaced_atom_of_the_slab": "Au, by 0.08 Å", "adatom's_Bader_charge_e": 0.61, "adatom's_Hirshfeld_moment_muB": 0.0, "change_in_the_work_function_eV": -0.35, "atoms_around_the_adatom_A": "In 0.00 0.00 0.00; Au 1.52 1.13 -2.07; Au -1.52 1.13 -2.08; Au 0.00 -1.28 -2.53; Au 0.00 3.48 -1.86; Au 2.91 -1.27 -2.51; Au -2.92 -1.27 -2.51"}, "saddle on the terrace": {"energy_over_the_terrace_site_eV": 0.073, "nearest_neighbours_A": "1 Au at 2.76, 1 Au at 2.77", "distance_beyond_the_edge's_row_A": -3.66, "height_over_the_edge's_row_A": 2.51, "most_displaced_atom_of_the_slab": "Au, by 0.08 Å", "adatom's_Bader_charge_e": 0.61, "adatom's_Hirshfeld_moment_muB": 0.0, "change_in_the_work_function_eV": -0.36, "adatom's_rough_share_of_the_motion_along_the_path": 0.97, "atoms_around_the_adatom_A": "In 0.00 0.00 0.00; Au -0.82 -0.77 -2.53; Au 0.72 1.69 -2.07; Au 2.13 -0.73 -2.44; Au -2.22 1.62 -1.99; Au 0.68 -3.12 -2.90"}, "site at the brink": {"energy_over_the_terrace_site_eV": 0.009, "nearest_neighbours_A": "2 Au at 2.80, 1 Au at 2.83", "distance_beyond_the_edge's_row_A": -1.52, "height_over_the_edge's_row_A": 2.39, "most_displaced_atom_of_the_slab": "Au, by 0.08 Å", "adatom's_Bader_charge_e": 0.6, "adatom's_Hirshfeld_moment_muB": 0.0, "change_in_the_work_function_eV": -0.36, "atoms_around_the_adatom_A": "In 0.00 0.00 0.00; Au 1.51 -0.52 -2.30; Au -1.52 -0.52 -2.29; Au 0.00 1.93 -2.07; Au 0.00 -2.86 -2.74; Au 2.90 1.90 -2.07; Au -2.91 1.90 -2.07"}, "saddle of the descent by a hop": {"energy_over_the_terrace_site_eV": 0.201, "nearest_neighbours_A": "2 Au at 2.69", "distance_beyond_the_edge's_row_A": 0.91, "height_over_the_edge's_row_A": 1.98, "most_displaced_atom_of_the_slab": "Au, by 0.15 Å", "adatom's_Bader_charge_e": 0.62, "adatom's_Hirshfeld_moment_muB": 0.0, "change_in_the_work_function_eV": -0.44, "adatom's_rough_share_of_the_motion_along_the_path": 0.99, "atoms_around_the_adatom_A": "In 0.00 0.00 0.00; Au -1.60 -0.57 -2.09; Au 1.60 -0.57 -2.09; Au 0.00 -2.92 -2.33; Au 0.00 1.04 -3.89; Au -2.93 -3.00 -2.31; Au 2.93 -3.00 -2.31"}, "saddle of the descent by exchange": {"energy_over_the_terrace_site_eV": 0.191, "nearest_neighbours_A": "1 Au at 2.65, 1 Au at 2.74, 1 Au at 2.75", "distance_beyond_the_edge's_row_A": -0.91, "height_over_the_edge's_row_A": 1.88, "most_displaced_atom_of_the_slab": "Au, by 0.93 Å, with its neighbours 1 In at 2.65, 2 Au at 2.71, 2 Au at 2.90 Å", "adatom's_Bader_charge_e": 0.64, "adatom's_Hirshfeld_moment_muB": 0.0, "change_in_the_work_function_eV": -0.29, "adatom's_rough_share_of_the_motion_along_the_path": 0.33, "atoms_around_the_adatom_A": "In 0.00 0.00 0.00; Au -0.03 2.14 -1.55; Au 1.45 -1.27 -1.95; Au -1.49 -1.26 -1.94; Au 2.72 1.21 -1.63; Au -2.77 1.21 -1.64; Au -0.02 0.30 -4.08"}, "site at the step's foot": {"nearest_neighbours_A": "1 Au at 2.81, 2 Au at 2.85, 2 Au at 2.88", "distance_beyond_the_edge's_row_A": 2.53, "height_over_the_edge's_row_A": 0.09, "most_displaced_atom_of_the_slab": "Au, by 0.36 Å", "adatom's_Bader_charge_e": 0.66, "adatom's_Hirshfeld_moment_muB": 0.0, "change_in_the_work_function_eV": -0.13, "atoms_around_the_adatom_A": "In 0.00 0.00 0.00; Au -0.01 -0.98 -2.64; Au 1.45 -2.41 -0.47; Au -1.45 -2.40 -0.47; Au 1.44 1.58 -1.93; Au -1.45 1.57 -1.93; Au 2.91 -0.83 -2.37; Au -2.92 -0.83 -2.37"}, "saddle along the step's foot": {"energy_over_the_terrace_site_eV": -0.286, "nearest_neighbours_A": "1 Au at 2.68, 1 Au at 2.71, 2 Au at 3.08", "distance_beyond_the_edge's_row_A": 2.56, "height_over_the_edge's_row_A": 0.22, "most_displaced_atom_of_the_slab": "Au, by 0.20 Å", "adatom's_Bader_charge_e": 0.66, "adatom's_Hirshfeld_moment_muB": 0.0, "change_in_the_work_function_eV": -0.18, "adatom's_rough_share_of_the_motion_along_the_path": 0.94, "atoms_around_the_adatom_A": "In 0.00 0.00 0.00; Au 0.00 -2.63 -0.52; Au 0.00 1.62 -2.16; Au -1.46 -0.92 -2.55; Au 1.47 -0.92 -2.55; Au -2.88 -2.51 -0.65; Au 2.88 -2.51 -0.65; Au -2.90 1.55 -2.16; Au 2.90 1.55 -2.16"}}, "clean_surface": {"work_function_eV": {"r²SCAN+rVV10": 5.19, "PBEsol": 5.21, "RPBE": 4.96}}, "free_atom": {"moment_muB": {"r²SCAN+rVV10": 1.0, "PBEsol": 1.0, "RPBE": 1.0}}, "run_times": ["r²SCAN+rVV10 relaxation of a bulk metal in the DFT code (1 atoms): 8 s on 8 vCPUs (AMD EPYC).", "r²SCAN+rVV10 relaxation of a clean slab (96 atoms): 1,033 s on 16 vCPUs (Intel Xeon).", "search for sites and paths on the learned potential PET-MAD-S v1.6.0 (97 atoms): 377 s on 8 vCPUs (AMD EPYC).", "r²SCAN+rVV10 single points that steer the search in the DFT code, 6 runs (97 atoms): 12 to 22 s each on one H100.", "search for sites and paths on the learned potential PET-MAD-S v1.6.0, corrected to the DFT points so far, 4 runs (97 atoms): 206 to 525 s each on 8 vCPUs (AMD EPYC, Intel Xeon).", "r²SCAN+rVV10 points that settle a minimum, and its search for lower states, in the DFT code, 6 runs (97 atoms): 48 to 78 s each on one H100.", "r²SCAN+rVV10 points that settle a saddle, and its search for lower states, in the DFT code, 6 runs (97 atoms): 52 to 71 s each on one H100.", "r²SCAN+rVV10 single point of a clean slab, with the search for lower states, in the DFT code (96 atoms): 1,670 s on 16 vCPUs (Intel Xeon).", "r²SCAN+rVV10 states of a free atom in the DFT code (1 atoms): 169 s on 8 vCPUs (AMD EPYC).", "r²SCAN+rVV10 single points for the adatom's vibrations in the DFT code, 6 runs (97 atoms): 29 to 40 s each on one H100.", "PBEsol relaxation of a bulk metal in the DFT code (1 atoms): 7 s on 8 vCPUs (AMD EPYC).", "PBEsol relaxation of a clean slab, 2 runs (96 atoms): 101 to 1,015 s each on 16 vCPUs (Intel Xeon, Intel Xeon 6975P-C).", "PBEsol single point of a clean slab, with the search for lower states, in the DFT code (96 atoms): 1,478 s on 16 vCPUs (Intel Xeon).", "PBEsol states of a free atom in the DFT code (1 atoms): 49 s on 8 vCPUs (AMD EPYC).", "PBEsol points that settle a saddle, and its search for lower states, in the DFT code, 5 runs (97 atoms): 38 to 57 s each on one H100.", "PBEsol points that settle a minimum, and its search for lower states, in the DFT code, 3 runs (97 atoms): 29 to 31 s each on one H100.", "RPBE relaxation of a bulk metal in the DFT code (1 atoms): 7 s on 8 vCPUs (AMD EPYC).", "RPBE relaxation of a clean slab, 2 runs (96 atoms): 78 to 1,030 s each on 16 vCPUs (AMD EPYC, Intel Xeon Platinum 8488C).", "RPBE single point of a clean slab, with the search for lower states, in the DFT code (96 atoms): 596 s on 16 vCPUs (Intel Xeon).", "RPBE states of a free atom in the DFT code (1 atoms): 86 s on 8 vCPUs (AMD EPYC).", "RPBE points that settle a saddle, and its search for lower states, in the DFT code, 5 runs (97 atoms): 36 to 45 s each on one H100.", "RPBE points that settle a minimum, and its search for lower states, in the DFT code, 3 runs (97 atoms): 32 to 34 s each on one H100."]}